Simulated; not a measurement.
{"formula": "YMg2Au4Sn", "space_group": "R-3m", "property": "plasma frequency and Fermi velocity", "method": {"name": "r²SCAN", "program": "The DFT code and BoltzTraP2 26.3.1", "known_error": "In our tests on 28 metals, its plasma frequencies missed the measured ones by 13% in the median and were mostly too high, most of all in the magnets Fe and FeSn, at 1.7 and 2.6 times the measured."}, "notes": ["BoltzTraP2 interpolated the bands from 396 irreducible k-points. The sums over the Fermi surface are at 300 K, without spin–orbit coupling. The plasma frequency is Drude's, unscreened. All electrons are taken to have one mean free path λ, which isn't calculated. Correlations that make electrons heavier are left out."], "structure": {"cell": {"a": 4.597, "c": 26.674}, "sites": [["Y", "3a", 0, 0, 0], ["Mg", "6c", 0, 0, 0.2464], ["Au", "6c", 0, 0, 0.1165], ["Au", "6c", 0, 0, 0.3877], ["Sn", "3b", 0, 0, 0.5]], "relaxed_in": "r²SCAN", "starting_structure": "a calculated one from the Alexandria database"}, "values": {"plasma_frequency_eV": 5.52, "rms_fermi_velocity_1e5_m_per_s": 8.38, "resistivity_times_mean_free_path_1e-16_ohm_m2": 14.0, "lowest_plasma_frequency_eV": 5.48, "highest_plasma_frequency_eV": 5.59, "resistivity_times_mean_free_path_along_best_axis_1e-16_ohm_m2": 13.6, "resistivity_times_mean_free_path_along_worst_axis_1e-16_ohm_m2": 14.3}, "ground_state": {"method": "r²SCAN", "program": "dft", "energy_above_hull_meV_per_atom": 128, "magnetic_order": "none"}, "notes_on_the_results": {"notes": ["The plasma frequency is 5.48 eV in the ab plane and 5.59 along c, with a root mean square of 5.52. On their own k-mesh, these sums have 0.34 states per eV and atom at the Fermi level.", "The resistivity times λ is 14.3 × 10⁻¹⁶ Ω m² in the ab plane and 13.6 along c, with a harmonic mean of 14.0."]}, "run_times": {"this_property": ["r²SCAN single point with band energies (8 atoms, 338 k-points, bands at 58 k-points): 21 s on 4 vCPUs (Intel Xeon).", "r²SCAN single point with band energies, 4 runs (8 atoms, 338 k-points): from 9 s (bands at 320 k-points) to 17 s (bands at 396 k-points) on 16 vCPUs, summing to 52 s.", "BoltzTraP2, band interpolation and Boltzmann transport, 3 runs (8 atoms, 6 bands): from 9 s (58 irreducible k-points) to 11 s (144 irreducible k-points) on 4 vCPUs (AMD EPYC), summing to 29 s.", "Together these used 17 vCPU-minutes."]}}